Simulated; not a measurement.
{"formula": "Ni2Rh", "space_group": "C2/c", "property": "orbital make-up of the electronic states", "method": {"name": "r²SCAN, with Löwdin's projections of the states", "program": "our DFT code", "known_error": "In our tests on 61 crystals, our DFT code and VASP agreed within 0.05 eV on a centre and 1 point on a share nine times in ten, but another choice of orbitals often changes a share by 10 to 60% of itself, and typically moves a centre by 0.1 eV, or by 0.3 for an early metal's d and 0.7 for a metal's p."}, "notes": ["Our DFT code projects the states on free atoms' orbitals, made orthogonal by Löwdin's method, and our own script averages over energy, so counts and shares are approximate.", "A shell's centre is the mean energy of the middle 80% of its filled states, over all its element's atoms, and its marks are the means around their 10% and 90% points. Its count includes its share of the bonds, so a formally empty shell has one too.", "Energies are from the Fermi level, and states are counted down to −12 eV. A shell may have gaps between its marks, so its centre is a mean and needn't be a level. Weight in a distant band can pull a mark far out, and the centre too.", "Densities of states are of both spins, and are converged to about 5%, except beside narrow peaks and in dips. Those at the Fermi level are averaged over about 0.1 eV, so beside a steep edge they take in its tail.", "The rest of the states lies in shells that aren't named, such as most elements' outer s, or in no orbital, as between the atoms. Most metals' empty p shells aren't projected on, so their neighbours' counts and shares take in part of that weight.", "The remaining notes are on the crystal's structure and ground state.", "r²SCAN can give a metal moments that are too large, or that the real one lacks, and can choose the wrong order."], "caution": "The crystal's structure or ground state is in some doubt; see the notes after the results.", "structure": {"cell": {"a": 4.424, "b": 7.653, "c": 4.458, "beta": 109.85}, "sites": [["Ni", "4e", 0, 0.0816, 0.25], ["Ni", "4e", 0, 0.7523, 0.25], ["Rh", "4e", 0, 0.4112, 0.25]], "relaxed_in": "r²SCAN", "starting_structure": "a calculated one from the Alexandria database"}, "values": {"filled_shells": {"Ni 3d": {"electrons_per_atom": 8.7, "centre_eV": -2.26, "lower_mark_eV": -4.3, "upper_mark_eV": -0.7}, "Rh 4d": {"electrons_per_atom": 8.3, "centre_eV": -3.09, "lower_mark_eV": -5.3, "upper_mark_eV": -0.6}}, "states_at_the_fermi_level_per_eV_per_atom": 0.86, "mean_states_per_eV_per_atom_in_ranges_from_the_fermi_level": {"−1.5 to 0 eV": 1.7, "−0.3 to 0 eV": 0.98, "0 to 0.3 eV": 0.87, "0 to 1.5 eV": 0.77}, "shares_at_the_fermi_level_percent": {"Ni 3d": 66, "Rh 4d": 26, "the rest": 8}, "states_at_the_fermi_level_per_eV_per_atom_of_its_element": {"Ni 3d": 0.84, "Rh 4d": 0.68}}, "ground_state": {"method": "r²SCAN", "program": "our DFT code", "energy_above_hull_meV_per_atom": 4, "magnetic_order": "ferromagnetic"}, "notes_on_the_results": {"notes": ["Within 1.5 eV of the Fermi level the density of states, per eV and atom and averaged over about 0.1 eV, is highest (2.36) at the lower end of that range. Within 1.5 eV of the Fermi level it is lowest (0.29) at the upper end of that range.", "The remaining notes are on the crystal's structure and ground state.", "The ground state leaves out spin–orbit coupling, which is strong on Rh, and can change or remove the moments, and with them the order and any gap."]}, "run_times": {"this_property": ["Our DFT code, r²SCAN single point with density of states (6 atoms, 900 k-points, 5,184-point k-mesh for the density of states, spin-polarised): 2.3 min on 16 vCPUs (Intel Xeon)."]}}